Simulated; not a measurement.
{"formula": "SbBrO2F6", "space_group": "P2/c", "property": "refractive index and optical absorption", "method": {"name": "r²SCAN+rVV10 by independent particles, moved to HSE06's gap, without excitons, local fields, phonons or spin–orbit coupling", "program": "dft", "known_error": "In our tests on three crystals of molecules or rare-gas atoms the refractive index was 6 to 9% too high, partly because their relaxed cells are denser than the measured ones."}, "notes": ["If p, d or f levels of Sb form a band edge, spin–orbit coupling mixes them, which can brighten a weak or forbidden transition, though not one that parity forbids, and can shrink the spread between polarisations.", "The onsets rest on HSE06's gap, which is too narrow in such crystals, and leave out excitons, which lower a real edge and so take back much of that error, or reverse it. In our two tests, that gap lay 0.3 and 0.4 eV above the measured edge of absorption.", "Coordinates of k are in the reciprocal axes of the conventional cell.", "The remaining notes are on the crystal's structure and ground state.", "In a crystal of molecules, the gap in r²SCAN+rVV10 was typically 35 to 45% narrower than by G₀W₀ in our tests."], "values": {"refractive_index_at_long_wavelengths": 1.66, "electronic_permittivity": 2.77, "refractive_index_at_589_nm": 1.71, "refractive_index_at_589_nm_by_polarisation": {"along b": 1.59, "at 10° from a": 1.62, "nearly perpendicular to the ab plane": 1.89}, "birefringence_at_long_wavelengths": 0.252, "birefringence_at_589_nm": 0.298, "abbe_number": 19, "onset_of_direct_absorption_at_1_per_μm_eV": 3.78, "onset_above_band_gap_eV": 0.03, "onset_of_direct_absorption_at_10_per_μm_eV": 4.23, "direct_absorption_at_589_nm_per_μm": 0, "efficiency_of_an_ideal_solar_cell_0.5_μm_thick_by_direct_absorption_percent": 0.3}, "structure": {"cell": {"a": 7.094, "b": 5.742, "c": 9.725, "beta": 132.84}, "sites": [["Sb", "2e", 0, 0.0198, 0.25], ["Br", "2f", 0.5, 0.6391, 0.25], ["O", "4g", 0.3569, 0.4833, 0.0673], ["F", "4g", 0.1451, 0.2426, 0.2044], ["F", "4g", 0.1395, 0.2265, 0.7083], ["F", "4g", 0.301, 0.0129, 0.5086]], "relaxed_in": "r²SCAN+rVV10", "starting_structure": "a measured one from the Crystallography Open Database"}, "ground_state": {"method": "r²SCAN+rVV10", "program": "dft", "energy_above_hull_meV_per_atom": 53, "magnetic_order": "none"}, "notes_on_the_results": {"notes": ["Every transition is moved up by 1.24 eV, which makes the least direct gap 3.78 eV, as in HSE06. The band gap in HSE06 is 3.75 eV, and without phonons nothing is absorbed between the two.", "The transition across r²SCAN+rVV10's least direct gap, at the zone-boundary point k = (0.5, 0.5, 0), is weak: its Kane energy 2|p|²/m is 0.14 eV, as a mean over polarisations. That is summed over the 2 transitions within about 0.03 eV of the lowest. No transition at that point up to 3.0 eV higher has a mean Kane energy of 1 eV.", "Some polarisation reaches 1 per μm at 3.78 eV, and at 3.89 eV all of them do, a spread of 0.11 eV. The first polarisation lies nearly perpendicular to the bc plane and the last along b, 90° apart.", "Up to 11 eV, the mean ε₂, smoothed by 0.1 eV, has 5 peaks, of which the lowest in energy and the most prominent are 2.7 at 4.7 eV, 2.1 at 5.7 eV, 1.1 at 7.8 eV and 4.1 at 9.2 eV.", "The remaining notes are on the crystal's structure and ground state.", "Its volume ends 5% smaller than in the measured structure from which it began. The calculation leaves out thermal and zero-point expansion."]}, "run_times": {"this_property": ["HSE06 single point with band energies (20 atoms, 36 k-points, bands at 8 k-points): 22 s on 16 vCPUs (AMD EPYC).", "r²SCAN+rVV10 single point with independent-particle optics (20 atoms, 54 k-points, 138 bands, k·p interpolation between the k-points): 3.0 min on 4 vCPUs (Intel Xeon).", "r²SCAN+rVV10 single point with independent-particle optics (20 atoms, 54 k-points, 1 k-point for the optics, 33 empty bands): 54 s on 4 vCPUs (Intel Xeon).", "Together these used 22 vCPU-minutes."]}}